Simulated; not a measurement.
{"formula": "HgIrBr6", "space_group": "C2/m", "property": "relaxed structure and formation energy", "method": {"name": "r²SCAN+rVV10", "program": "Our DFT code, and our DFT code for spin–orbit coupling, in r²SCAN's locally collinear form", "known_error": "On layered crystals in our tests, it missed measured formation enthalpies by 0.08 eV per atom and volumes by 1.9% on average. Its competing phases and elements may have used any of our builds. Put on one zero, their energies agreed within 0.13 meV per atom in nine of ten, but about one magnetic run in fifty ended in another state."}, "notes": ["A learned potential took the relaxation's first steps, and DFT finished it. No distortion of lower symmetry was looked for, except any that an order of spins or orbitals brings, so the crystal may be unstable against one.", "The values with spin–orbit coupling rest on a further run, with no atom moved and the spins started along c. All the others leave it out. In our tests on six compounds, our DFT code and VASP differed by 0.01 eV per atom on average in the coupling's effect on the formation energy.", "The hull is built from a list of measured and predicted phases of these elements, in the same method. Most of those were relaxed by a learned potential and then loosely by DFT, which in a few left the potential's cell as it was.", "In our tests the cohesive energies of 22 transition metals missed by 0.4 eV per atom on average, and a compound carries its elements' errors in proportion.", "A label such as Br1 counts that element's sites, in the structure's order.", "Our list of phases has no other structure of this formula, so none was compared.", "Its two gaps alone don't show whether spin–orbit coupling has inverted the bands.", "Without a U, r²SCAN+rVV10 can turn an insulating oxide or halide with moments into a metal.", "The magnetic orders were compared without spin–orbit coupling, which is strong on Ir, and can change which is lowest.", "r²SCAN+rVV10 can give a metal moments that are too large, or that the real one lacks, and can choose the wrong order."], "caution": "Some of these results are doubtful; see the notes after them.", "values": {"formation_energy_eV_per_atom": -0.342, "energy_above_hull_meV_per_atom": 55, "cohesive_energy_eV_per_atom": 2.5, "band_gap_eV": 0.0, "states_at_fermi_level_per_eV_per_atom": 0.33, "unenhanced_sommerfeld_coefficient_mJ_per_K2_per_mol_of_atoms": 0.79, "density_g_per_cm3": 6.33, "volume_Å3_per_atom": 28.61, "magnetic_order": "antiferromagnetic", "kind_of_order_is_decided_in_this_method": true, "net_moment_μB_per_formula_unit": 0.0, "formation_energy_with_spin_orbit_eV_per_atom": -0.353, "band_gap_with_spin_orbit_eV": 0.25, "dimensions_of_bonding": 2, "is_polar": false, "nearest_neighbours_Å": {"Ir–Br": 2.45, "Hg–Br": 2.72}, "neighbours": {"Hg": "6 Br (4 at 2.72 and 2 at 3.10 Å)", "Ir": "6 Br (2 at 2.45 and 4 at 2.48 Å) [IrBr₆ octahedron]", "Br1": "1 Ir at 2.45 Å and 1 Hg at 3.10 Å (Ir–Br–Hg 178°)", "Br2": "1 Ir at 2.48 Å and 1 Hg at 2.72 Å (Ir–Br–Hg 94°)"}, "shortest_distances_of_other_pairs_Å": {"Hg–Ir": 3.81}, "lowest_mixture_of_other_formulas": [{"formula": "IrBr3", "space_group": "Fddd", "share_of_atoms": 0.5, "formation_energy_eV_per_atom": -0.388, "structure_is_by_analogy": true}, {"formula": "HgBr2", "space_group": "Cmc2_1", "share_of_atoms": 0.375, "formation_energy_eV_per_atom": -0.542, "structure_is_from": "the Materials Project"}, {"formula": "Br2", "share_of_atoms": 0.125}], "energy_above_that_mixture_meV_per_atom": 55}, "structure": {"cell": {"a": 6.858, "b": 10.829, "c": 6.601, "beta": 110.96}, "sites": [["Hg", "2a", 0, 0, 0], ["Ir", "2d", 0, 0.5, 0.5], ["Br", "4i", 0.2851, 0, 0.7263], ["Br", "8j", 0.2249, 0.3374, 0.7342]], "relaxed_in": "r²SCAN+rVV10", "before_relaxation": {"source": "a calculated one from the Alexandria database", "space_group": "C2/m", "cell": {"a": 7.097, "b": 11.785, "c": 7.029, "beta": 113.06}, "sites": [["Hg", "2a", 0, 0, 0], ["Ir", "2d", 0, 0.5, 0.5], ["Br", "4i", 0.2866, 0, 0.7043], ["Br", "8j", 0.2247, 0.3505, 0.732]]}}, "notes_on_the_results": {"notes": ["The states at the Fermi level are averaged over about 0.1 eV. Its bands overlap so little that this average may be what gives it most of them, so they and the Sommerfeld coefficient are only rough.", "Through its 6 Br, Hg shares edges with 2 Ir, and corners with 2 Ir. Through its 6 Br, Ir shares edges with 2 Hg, and corners with 2 Hg.", "The strongest bonds, judged by their lengths, form layers, and the shortest contact between those is Br–Br at 3.68 Å.", "The formation energy is relative to solid Hg, fcc Ir and solid Br₂.", "In its magnetic order, a distortion strains the crystal by up to 0.2% and shifts atoms by up to 0.03 Å, which is averaged out in the structure that is given.", "Any gap is under 0.05 eV, as the valence and conduction bands touch or nearly do. They are at most 0.02 eV apart.", "Spin–orbit coupling takes its largest spin moment from 0.38 to 0.04 μB.", "The run with the coupling has a gap of 0.25 eV, and the ground state has none without it, where one under 0.05 eV counts as none. The spins' common axis was held where it started, and another may be lower in energy.", "With spin–orbit coupling, Ir's spin density can point many ways within each atom, and r²SCAN has no unique form for that. The run with it takes the locally collinear form, which follows the spin's direction at each point. The gap and Ir's spin can depend strongly on that choice, and on the code. The projected form, which is our DFT code's default and takes only the spin along one axis, tends to give narrower gaps, and the multicollinear form wider ones. None is known to be the most accurate. We haven't tested this form's energies or densities of states against another code."]}, "run_times": {"relaxation_and_ground_state": ["The learned potential PET-MAD, first guess at the structure, which DFT may not use (8 atoms): 10 s on 4 vCPUs (AMD EPYC).", "Our DFT code, r²SCAN+rVV10 single point, 2 runs (8 atoms): 9 s (135 k-points, light settings) and 14 s (32 k-points, spin-polarised) on 4 vCPUs (Intel Xeon).", "Our DFT code, r²SCAN+rVV10 single point, 21 runs (spin-polarised, light settings): from 4 s (8 atoms, 120 k-points) to 1.8 min (32 atoms, 48 k-points) on 16 vCPUs, summing to 6.4 min.", "Our DFT code, r²SCAN+rVV10 relaxation, 5 runs (spin-polarised): from 25 s (8 atoms, 180 k-points, 8 steps) to 97 s (8 atoms, 448 k-points, 7 steps) on 16 vCPUs, summing to 5.1 min.", "Our DFT code, r²SCAN+rVV10 single point with band energies (16 atoms, 256 k-points, bands at 286 k-points, spin-polarised): 2.0 min on 16 vCPUs (Intel Xeon).", "Our DFT code, r²SCAN+rVV10 single point (16 atoms, 60 k-points, with the density of states on a finer mesh, spin-polarised): 70 s on 16 vCPUs (Intel Xeon).", "Our DFT code, r²SCAN+rVV10+SOC single point (16 atoms, 60 k-points, with the density of states on a finer mesh): 9.2 min on 16 vCPUs (Intel Xeon).", "Our DFT code, r²SCAN+rVV10+SOC single point with band energies (16 atoms, 60 k-points, bands at 15 k-points, with a search for the band edges over many further k-points): 3.4 min on 16 vCPUs (Intel Xeon).", "Together these used 7.3 vCPU-hours."]}}